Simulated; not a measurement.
{"series": "Responses to fields and strains: Fluorite oxides with 1 C on cation sites, in a cell of 32 formula units, stress-free", "what_changes": "the host", "about": "These values are gathered from the members' own records, and the series may have further members that aren't given here. A pair of members is compared in the methods that have both. The methods disagree on it if two put it in opposite orders, each by more than any stated margin, and it's otherwise too close to tell if one is within that margin. Signs are counted likewise. A percentage is null where the mean size is within the margin. Agreement between methods doesn't show that they're right.", "quantities": [{"quantity": "the polar phase's mean static permittivity", "methods_and_checks": ["DFT, for one domain at 0 K, from structures that the learned potential PET-MAD proposed. Each functional has its own relaxations. Against measurements, the static permittivity of stress-free cells in r²SCAN+rVV10 had errors of −31 to +145% (8 values) in HfO2 and its alloys and −11 to +27% (6 values) in ZrO2 and its alloys."], "members": [{"member": "Hf0.5Zr0.5O2", "r²SCAN+rVV10": 22.1, "r²SCAN": 22.9, "PBEsol": 23.4, "LDA": 22.0, "HSE06": 22.0}, {"member": "HfO2", "r²SCAN+rVV10": 20.2, "r²SCAN": 20.9, "PBEsol": 21.5, "LDA": 20.4, "HSE06": 20.2}, {"member": "ZrO2", "r²SCAN+rVV10": 24.2, "r²SCAN": 25.0, "PBEsol": 25.5, "LDA": 23.8, "HSE06": 24.0}], "agreement": {"margin": 0.2, "all methods": {"on_each_member's_sign": {"agree": 3, "disagree": 0}, "on_each_pair's_order": {"agree": 3, "disagree": 0}}, "r²SCAN against r²SCAN+rVV10": {"on_each_member's_sign": {"agree": 3, "disagree": 0}, "on_each_pair's_order": {"agree": 3, "disagree": 0}, "mean_difference": 0.767, "mean_absolute_difference_as_percent_of_the_mean_size": 3.5, "mean_absolute_difference_in_changes_between_members_as_percent_of_their_mean_size": 2.5}, "PBEsol against r²SCAN+rVV10": {"on_each_member's_sign": {"agree": 3, "disagree": 0}, "on_each_pair's_order": {"agree": 3, "disagree": 0}, "mean_difference": 1.3, "mean_absolute_difference_as_percent_of_the_mean_size": 5.9, "mean_absolute_difference_in_changes_between_members_as_percent_of_their_mean_size": 0.0}, "LDA against r²SCAN+rVV10": {"on_each_member's_sign": {"agree": 3, "disagree": 0}, "on_each_pair's_order": {"agree": 3, "disagree": 0}, "mean_difference": -0.1, "mean_absolute_difference_as_percent_of_the_mean_size": 1.1, "mean_absolute_difference_in_changes_between_members_as_percent_of_their_mean_size": 15.0}, "HSE06 against r²SCAN+rVV10": {"on_each_member's_sign": {"agree": 3, "disagree": 0}, "on_each_pair's_order": {"agree": 3, "disagree": 0}, "mean_difference": -0.1, "mean_absolute_difference_as_percent_of_the_mean_size": 0.5, "mean_absolute_difference_in_changes_between_members_as_percent_of_their_mean_size": 5.0}}}, {"quantity": "the polar phase's e33, in C/m²", "methods_and_checks": ["DFT, for one domain at 0 K, from structures that the learned potential PET-MAD proposed. Each functional has its own relaxations. Signs are for an axis along the polarisation, as counted from the fluorite structure. This quantity wasn't checked against measurements in HfO2 or ZrO2."], "members": [{"member": "Hf0.5Zr0.5O2", "r²SCAN+rVV10": -1.16, "r²SCAN": -1.04, "PBEsol": -1.09, "LDA": -1.26, "HSE06": -1.02}, {"member": "HfO2", "r²SCAN+rVV10": -1.07, "r²SCAN": -0.97, "PBEsol": -1.02, "LDA": -1.14, "HSE06": -0.99}, {"member": "ZrO2", "r²SCAN+rVV10": -1.27, "r²SCAN": -1.11, "PBEsol": -1.18, "LDA": -1.38, "HSE06": -1.06}], "agreement": {"margin": 0.015, "all methods": {"on_each_member's_sign": {"agree": 3, "disagree": 0}, "on_each_pair's_order": {"agree": 3, "disagree": 0}}, "r²SCAN against r²SCAN+rVV10": {"on_each_member's_sign": {"agree": 3, "disagree": 0}, "on_each_pair's_order": {"agree": 3, "disagree": 0}, "mean_difference": 0.127, "mean_absolute_difference_as_percent_of_the_mean_size": 10.9, "mean_absolute_difference_in_changes_between_members_as_percent_of_their_mean_size": 30.0}, "PBEsol against r²SCAN+rVV10": {"on_each_member's_sign": {"agree": 3, "disagree": 0}, "on_each_pair's_order": {"agree": 3, "disagree": 0}, "mean_difference": 0.07, "mean_absolute_difference_as_percent_of_the_mean_size": 6.0, "mean_absolute_difference_in_changes_between_members_as_percent_of_their_mean_size": 20.0}, "LDA against r²SCAN+rVV10": {"on_each_member's_sign": {"agree": 3, "disagree": 0}, "on_each_pair's_order": {"agree": 3, "disagree": 0}, "mean_difference": -0.0933, "mean_absolute_difference_as_percent_of_the_mean_size": 8.0, "mean_absolute_difference_in_changes_between_members_as_percent_of_their_mean_size": 20.0}, "HSE06 against r²SCAN+rVV10": {"on_each_member's_sign": {"agree": 3, "disagree": 0}, "on_each_pair's_order": {"agree": 3, "disagree": 0}, "mean_difference": 0.143, "mean_absolute_difference_as_percent_of_the_mean_size": 12.3, "mean_absolute_difference_in_changes_between_members_as_percent_of_their_mean_size": 65.0}}}, {"quantity": "the polar phase's d33 with its plane clamped, in pm/V", "methods_and_checks": ["DFT, for one domain at 0 K, from structures that the learned potential PET-MAD proposed. Each functional has its own relaxations. Signs are for an axis along the polarisation, as counted from the fluorite structure. This quantity wasn't checked against measurements in HfO2 or ZrO2."], "members": [{"member": "Hf0.5Zr0.5O2", "r²SCAN+rVV10": -3.05, "r²SCAN": -2.74, "PBEsol": -2.98, "LDA": -3.29, "HSE06": -2.62}, {"member": "HfO2", "r²SCAN+rVV10": -2.68, "r²SCAN": -2.44, "PBEsol": -2.67, "LDA": -2.86, "HSE06": -2.47}, {"member": "ZrO2", "r²SCAN+rVV10": -3.43, "r²SCAN": -3.01, "PBEsol": -3.3, "LDA": -3.71, "HSE06": -2.77}], "agreement": {"margin": 0.05, "all methods": {"on_each_member's_sign": {"agree": 3, "disagree": 0}, "on_each_pair's_order": {"agree": 3, "disagree": 0}}, "r²SCAN against r²SCAN+rVV10": {"on_each_member's_sign": {"agree": 3, "disagree": 0}, "on_each_pair's_order": {"agree": 3, "disagree": 0}, "mean_difference": 0.323, "mean_absolute_difference_as_percent_of_the_mean_size": 10.6, "mean_absolute_difference_in_changes_between_members_as_percent_of_their_mean_size": 24.0}, "PBEsol against r²SCAN+rVV10": {"on_each_member's_sign": {"agree": 3, "disagree": 0}, "on_each_pair's_order": {"agree": 3, "disagree": 0}, "mean_difference": 0.07, "mean_absolute_difference_as_percent_of_the_mean_size": 2.3, "mean_absolute_difference_in_changes_between_members_as_percent_of_their_mean_size": 16.0}, "LDA against r²SCAN+rVV10": {"on_each_member's_sign": {"agree": 3, "disagree": 0}, "on_each_pair's_order": {"agree": 3, "disagree": 0}, "mean_difference": -0.233, "mean_absolute_difference_as_percent_of_the_mean_size": 7.6, "mean_absolute_difference_in_changes_between_members_as_percent_of_their_mean_size": 13.3}, "HSE06 against r²SCAN+rVV10": {"on_each_member's_sign": {"agree": 3, "disagree": 0}, "on_each_pair's_order": {"agree": 3, "disagree": 0}, "mean_difference": 0.433, "mean_absolute_difference_as_percent_of_the_mean_size": 14.2, "mean_absolute_difference_in_changes_between_members_as_percent_of_their_mean_size": 60.0}}}, {"quantity": "the tetragonal phase's mean static permittivity", "methods_and_checks": ["DFT, for one domain at 0 K, from structures that the learned potential PET-MAD proposed. Each functional has its own relaxations. Against measurements, the static permittivity of stress-free cells in r²SCAN+rVV10 had errors of −31 to +145% (8 values) in HfO2 and its alloys and −11 to +27% (6 values) in ZrO2 and its alloys."], "members": [{"member": "Hf0.5Zr0.5O2", "note": "In r²SCAN+rVV10, r²SCAN, PBEsol and HSE06 the tetragonal cell has distorted with the cell's own period, and only 42 to 48% of the Hf and Zr that could have eight bonds keep them. That can halve its permittivity. The other methods are in a less distorted form.", "r²SCAN+rVV10": 34.3, "r²SCAN": 34.7, "PBEsol": 36.0, "LDA": 38.3, "HSE06": 31.1}, {"member": "HfO2", "note": "In every method the tetragonal cell has distorted with the cell's own period, and only 35 to 48% of the Hf and Zr that could have eight bonds keep them. That can halve its permittivity.", "r²SCAN+rVV10": 28.5, "r²SCAN": 29.7, "PBEsol": 29.7, "LDA": 27.4, "HSE06": 28.6}, {"member": "ZrO2", "note": "In r²SCAN and HSE06 the tetragonal cell has distorted with the cell's own period, and only 52 to 77% of the Hf and Zr that could have eight bonds keep them. That can halve its permittivity. The other methods are in a less distorted form. In r²SCAN+rVV10 the tetragonal cell would deform if it were wholly free, so its permittivity is only that of a held cell. The other methods weren't tested for that.", "PBEsol": 49.8, "LDA": 38.2, "HSE06": 33.6}]}, {"quantity": "the monoclinic phase's mean static permittivity", "methods_and_checks": ["DFT, for one domain at 0 K, from structures that the learned potential PET-MAD proposed. Each functional has its own relaxations. Against measurements, the static permittivity of stress-free cells in r²SCAN+rVV10 had errors of −31 to +145% (8 values) in HfO2 and its alloys and −11 to +27% (6 values) in ZrO2 and its alloys."], "members": [{"member": "Hf0.5Zr0.5O2", "r²SCAN+rVV10": 17.8, "r²SCAN": 18.2, "PBEsol": 18.7, "LDA": 17.7, "HSE06": 17.5}, {"member": "HfO2", "r²SCAN+rVV10": 16.6, "r²SCAN": 17.0, "PBEsol": 17.5, "LDA": 16.7, "HSE06": 16.4}, {"member": "ZrO2", "r²SCAN+rVV10": 18.9, "r²SCAN": 19.3, "PBEsol": 19.8, "LDA": 18.6, "HSE06": 18.6}], "agreement": {"margin": 0.2, "all methods": {"on_each_member's_sign": {"agree": 3, "disagree": 0}, "on_each_pair's_order": {"agree": 3, "disagree": 0}}, "r²SCAN against r²SCAN+rVV10": {"on_each_member's_sign": {"agree": 3, "disagree": 0}, "on_each_pair's_order": {"agree": 3, "disagree": 0}, "mean_difference": 0.4, "mean_absolute_difference_as_percent_of_the_mean_size": 2.3, "mean_absolute_difference_in_changes_between_members_as_percent_of_their_mean_size": 0.0}, "PBEsol against r²SCAN+rVV10": {"on_each_member's_sign": {"agree": 3, "disagree": 0}, "on_each_pair's_order": {"agree": 3, "disagree": 0}, "mean_difference": 0.9, "mean_absolute_difference_as_percent_of_the_mean_size": 5.1, "mean_absolute_difference_in_changes_between_members_as_percent_of_their_mean_size": 0.0}, "LDA against r²SCAN+rVV10": {"on_each_member's_sign": {"agree": 3, "disagree": 0}, "on_each_pair's_order": {"agree": 3, "disagree": 0}, "mean_difference": -0.1, "mean_absolute_difference_as_percent_of_the_mean_size": 0.9, "mean_absolute_difference_in_changes_between_members_as_percent_of_their_mean_size": 17.4}, "HSE06 against r²SCAN+rVV10": {"on_each_member's_sign": {"agree": 3, "disagree": 0}, "on_each_pair's_order": {"agree": 3, "disagree": 0}, "mean_difference": -0.267, "mean_absolute_difference_as_percent_of_the_mean_size": 1.5, "mean_absolute_difference_in_changes_between_members_as_percent_of_their_mean_size": 4.3}}}]}